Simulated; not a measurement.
{"formula": "EuPdH3", "space_group": "Pm-3m", "property": "surface energy and work function", "of": {"face": "(1 0 0)", "terminations": ["PdH2, with EuH at 1.89 Å beneath it as cut", "EuH, with PdH2 at 1.89 Å beneath it as cut"]}, "method": {"name": "r²SCAN on a slab", "program": "dft", "known_error": "In our r²SCAN tests on four faces of Fe and Ni, work functions were 0.25 to 1.0 eV too low, and Fe's mean surface energy matched measurement; other magnets' are untested."}, "notes": ["The slab was started in the crystal's magnetic order, and no other was tried at the face.", "The surface stress is rough: in our test on one face of a metal, it went from 0.8 to 1.9 N/m with the mesh and the thickness.", "The moments are sizes, for each element's outermost atoms, however deep those lie. Each is within a sphere whose radius is about 0.4 of its atom's shortest bond, so a change in that bond at the face changes the value by that alone.", "The cut breaks 27.9 Eu–H (2.68 Å), 27.9 Eu–Pd (3.28 Å), 7.0 Eu–Eu (3.79 Å) and 7.0 Pd–H (1.89 Å) bonds per nm², for the two new faces together.", "The slab's two sides differ, so its energy and stress are their means, and any pair of numbers is in the order of the terminations.", "The slab is bare and stoichiometric. A learned potential (PET-OMat) chose its cut and starting positions, from which r²SCAN relaxed it, with its middle held. A reconstruction may have been missed, and no other thickness was tried.", "The remaining notes are on the crystal's structure and ground state.", "r²SCAN puts Eu's filled 4f levels too high, which narrows the gap of a compound of divalent Eu or closes it, and its volume can be 5% too small.", "r²SCAN can choose the wrong magnetic order in a metal."], "values": {"mean_surface_energy_J_per_m2": 1.1, "work_function_eV": [4.76, 2.54], "mean_tensile_surface_stress_averaged_over_directions_N_per_m": 1.3, "outer_atoms_move_out_from_slab_middle_A": [{"Pd": -0.17, "H": -0.12}, {"Eu": -0.07, "H": 0.15}], "moment_within_spheres_of_topmost_atoms_μB": [{"Eu": 6.61}, {"Eu": 6.78}], "their_moment_within_spheres_in_the_crystal_μB": [{"Eu": 6.74}, {"Eu": 6.74}]}, "structure": {"cell": {"a": 3.789}, "sites": [["Eu", "1a", 0, 0, 0], ["Pd", "1b", 0.5, 0.5, 0.5], ["H", "3c", 0, 0.5, 0.5]], "relaxed_in": "r²SCAN", "starting_structure": "a measured one, of the deuterated compound, from the Crystallography Open Database", "slab": {"atoms": 15, "thickness_A": 11.4, "surface_cell": {"a": 3.79, "b": 3.79, "gamma": 90.0}}}, "ground_state": {"method": "r²SCAN", "program": "dft", "energy_above_hull_meV_per_atom": 0, "magnetic_order": "ferromagnetic"}, "notes_on_the_results": {"notes": ["Another cut of this face gives 1.03 J/m²."]}, "run_times": {"this_property": ["The learned potential PET-OMat, first guess at the structure, which DFT may not use (5 atoms): 9 s on 4 vCPUs (Intel Xeon).", "The learned potential PET-OMat, screening and relaxations of candidate slabs, 3 runs (at most 96 atoms): from 25 s (1 face) to 1.7 min (7 faces) on 16 vCPUs, summing to 3.1 min.", "r²SCAN relaxation in a fixed cell, 5 runs (spin-polarised, cell with vacuum): from 21 s (15 atoms, 100 k-points, 6 steps) to 2.2 min (50 atoms, 28 k-points, 7 steps) on 16 vCPUs (AMD EPYC), summing to 4.2 min.", "r²SCAN single point, 7 runs (spin-polarised): from 15 s (10 atoms, 2,178 k-points) to 2.0 min (50 atoms, 66 k-points, cell with vacuum) on 16 vCPUs (AMD EPYC), summing to 5.5 min.", "r²SCAN single point, 3 runs (5 atoms, spin-polarised): from 28 s (4,050 k-points) to 82 s (4,125 k-points) on 4 vCPUs (AMD EPYC), summing to 3.0 min.", "Together these used 3.6 vCPU-hours.", "These runs were for 5 cuts of its faces together."]}}